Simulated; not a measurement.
{"formula": "VO(SeO4)", "space_group": "C2/c", "property": "band gap", "method": {"name": "HSE06, without phonons or spin–orbit coupling", "program": "dft", "known_error": "In our tests on seven magnetic oxides of Ti or V, HSE06's gap was 0.9 to 2.2 eV wider than the measured one."}, "notes": ["Whether the gap is direct is judged in the zone of the magnetic cell, which is twice as large as the crystal's primitive cell and folds its bands.", "HSE06 can hold up moments and open a false gap in a compound that is really a metal, as many with one d electron or a mixed valence are.", "Excitations within a partly filled d shell can absorb light far below this gap.", "The remaining notes are on the crystal's structure and ground state.", "r²SCAN can choose the wrong magnetic order, or give one to a crystal that really has none."], "caution": "The crystal's structure or ground state is in some doubt; see the notes after the results.", "values": {"band_gap_eV": 2.57, "gap_type": "direct", "least_direct_gap_eV": 2.57, "sizes_of_the_largest_moments_within_atomic_spheres_μB": {"V": 0.8}}, "structure": {"cell": {"a": 7.436, "b": 7.559, "c": 7.055, "beta": 118.76}, "sites": [["V", "4a", 0, 0, 0], ["Se", "4e", 0, 0.3802, 0.25], ["O", "4e", 0, 0.9546, 0.25], ["O", "8f", 0.0149, 0.2602, 0.4523], ["O", "8f", 0.1955, 0.4832, 0.8413]], "relaxed_in": "r²SCAN", "starting_structure": "a calculated one from the Alexandria database"}, "ground_state": {"method": "r²SCAN", "program": "dft", "energy_above_hull_meV_per_atom": 124, "band_gap_eV": 0.55, "magnetic_order": "antiferromagnetic"}, "notes_on_the_results": {"notes": ["The remaining notes are on the crystal's structure and ground state.", "Another structure of this formula, one built by analogy with a form of VSO₅, in space group Pnma, lies 27 meV per atom below the crystal."]}, "run_times": {"this_property": ["HSE06 single point with band energies (28 atoms, 3×3×3 k-mesh, bands at 8 k-points, spin-polarised): 70 s on 16 vCPUs (AMD EPYC)."]}}